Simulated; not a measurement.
{"formula": "YMg2Pt4Al", "space_group": "R-3m", "property": "plasma frequency and Fermi velocity", "method": {"name": "r²SCAN", "program": "The DFT code and BoltzTraP2 26.3.1", "known_error": "In our tests on 28 metals, its plasma frequencies missed the measured ones by 13% in the median and were mostly too high, most of all in the magnets Fe and FeSn, at 1.7 and 2.6 times the measured."}, "notes": ["BoltzTraP2 interpolated the bands from 438 irreducible k-points. The sums over the Fermi surface are at 300 K, without spin–orbit coupling. The plasma frequency is Drude's, unscreened. All electrons are taken to have one mean free path λ, which isn't calculated. Correlations that make electrons heavier are left out."], "structure": {"cell": {"a": 4.462, "c": 23.65}, "sites": [["Y", "3a", 0, 0, 0], ["Mg", "6c", 0, 0, 0.2457], ["Pt", "6c", 0, 0, 0.1316], ["Pt", "6c", 0, 0, 0.3952], ["Al", "3b", 0, 0, 0.5]], "relaxed_in": "r²SCAN", "starting_structure": "a calculated one from the Alexandria database"}, "values": {"plasma_frequency_eV": 5.39, "rms_fermi_velocity_1e5_m_per_s": 7.23, "resistivity_times_mean_free_path_1e-16_ohm_m2": 13.3, "lowest_plasma_frequency_eV": 4.44, "highest_plasma_frequency_eV": 5.81, "resistivity_times_mean_free_path_along_best_axis_1e-16_ohm_m2": 11.7, "resistivity_times_mean_free_path_along_worst_axis_1e-16_ohm_m2": 17.9}, "ground_state": {"method": "r²SCAN", "program": "dft", "energy_above_hull_meV_per_atom": 79, "magnetic_order": "none"}, "notes_on_the_results": {"notes": ["The plasma frequency is 5.81 eV in the ab plane and 4.44 along c, with a root mean square of 5.39. On their own k-mesh, these sums have 0.36 states per eV and atom at the Fermi level.", "The resistivity times λ is 11.7 × 10⁻¹⁶ Ω m² in the ab plane and 17.9 along c, with a harmonic mean of 13.3."]}, "run_times": {"this_property": ["r²SCAN single point with band energies (8 atoms, 392 k-points, bands at 66 k-points): 11 s on 4 vCPUs (AMD EPYC).", "r²SCAN single point with band energies, 4 runs (8 atoms, 392 k-points): from 7 s (bands at 169 k-points) to 13 s (bands at 438 k-points) on 16 vCPUs (AMD EPYC), summing to 42 s.", "BoltzTraP2, band interpolation and Boltzmann transport, 3 runs (8 atoms, 4 bands): from 11 s (66 irreducible k-points) to 16 s (438 irreducible k-points) on 4 vCPUs (AMD EPYC), summing to 41 s.", "Together these used 15 vCPU-minutes."]}}